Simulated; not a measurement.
{"formula": "YS", "space_group": "Fm-3m", "property": "surface energy and work function", "of": {"face": "(1 0 0)", "termination": "YS, with YS at 2.76 Å beneath it as cut"}, "method": {"name": "r²SCAN on a slab", "program": "dft", "known_error": "In our r²SCAN tests, work functions were 0.2 eV too low on average and up to 0.7 (37 faces of 16 crystals), and five elements' mean surface energies within 21% of measurement; compounds' are untested."}, "notes": ["The surface stress is rough: in our test on one face of a metal, it went from 0.8 to 1.9 N/m with the mesh and the thickness.", "The cut breaks 13.1 Y–S (2.76 Å) bonds per nm², for the two new faces together.", "The slab is bare and stoichiometric. A learned potential (PET-OMat) chose its cut and starting positions, from which r²SCAN relaxed it. A reconstruction may have been missed, and no other thickness was tried."], "structure": {"cell": {"a": 5.526}, "sites": [["Y", "4a", 0, 0, 0], ["S", "4b", 0.5, 0.5, 0.5]], "relaxed_in": "r²SCAN", "starting_structure": "a measured one from the Crystallography Open Database", "slab": {"atoms": 12, "thickness_A": 16.6, "surface_cell": {"a": 3.91, "b": 3.91, "gamma": 90.0}}}, "values": {"surface_energy_J_per_m2": 0.65, "work_function_eV": 2.25, "tensile_surface_stress_averaged_over_directions_N_per_m": 1.7, "outer_atoms_move_out_from_slab_middle_A": {"Y": -0.2, "S": 0.17}}, "ground_state": {"method": "r²SCAN", "program": "dft", "energy_above_hull_meV_per_atom": 0, "magnetic_order": "none"}, "run_times": {"this_property": ["The learned potential PET-OMat, first guess at the structure, which DFT may not use (2 atoms): 7 s on 4 vCPUs (AMD EPYC).", "The learned potential PET-OMat, screening and relaxations of candidate slabs, 3 runs (at most 112 atoms): from 18 s (1 face) to 42 s (7 faces) on 16 vCPUs, summing to 88 s.", "r²SCAN relaxation in a fixed cell, 5 runs (cell with vacuum, 5 steps): from 8 s (12 atoms, 100 k-points) to 53 s (32 atoms, 35 k-points) on 16 vCPUs, summing to 1.8 min.", "r²SCAN single point, 7 runs: from 16 s (2 atoms, 4,116 k-points) to 54 s (4 atoms, 2,380 k-points) on 4 vCPUs (AMD EPYC), summing to 3.6 min.", "r²SCAN single point, 3 runs (cell with vacuum): from 24 s (20 atoms, 112 k-points) to 68 s (32 atoms, 70 k-points) on 16 vCPUs (AMD EPYC), summing to 1.9 min.", "Together these used 98 vCPU-minutes.", "These runs were for 5 cuts of its faces together."]}}